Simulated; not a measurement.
{"material": "amorphous Si₆₇H₃₃ at 1.923 g/cm³", "family": "covalent amorphous films", "design": {"base": "Si", "second": "H", "second_percent": 33, "third": null, "third_percent": 0, "fourth": null, "fourth_percent": 0, "packing": 89}, "nominal_atomic_percent": {"H": 33.0, "Si": 67.0}, "method": "One cell of this glass, which learned potentials quenched from the melt and DFT then relaxed. One cell's values scatter about the glass's. Springs hindered gas molecules from forming while it was hot, and where there is Si they also hinder any O from bonding to C or H. The density is an input. So fast a quench leaves far more dangling bonds than a real film has, and the composition may really crystallise or unmix. VASP then calculated the cells in r²SCAN+rVV10 at one k-point, without spin. A cell counts as relaxed if no force is over 0.15 eV/Å. A learned potential proposes how the ions follow a strain or a field, and directions in which it slides are pinned. That can leave one cell's modulus a fifth too high. The moduli are Voigt's averages, an upper bound. Neighbours are counted within 0.4 Å of the sum of their covalent radii but not across four-membered rings, and their means are over the atoms other than hydrogen. The mean bond length averages each kind of bond's median, and leaves out bonds to hydrogen. The formation energy is from the elements' crystals and molecules, whose runs had their own cutoff and k-meshes, with no correction. The electrons' responses are plain r²SCAN's. The spectrum is of independent electrons on a finer mesh, with the empty bands raised by HSE06's shift. The index is at 633 nm, from ε∞ in a finite field, with that spectrum's dispersion. A defect's absorption can pull a cell's index below √ε∞.", "check_against_measurements": {"summary": "Against measurements on deposited films, at their measured densities, this method's mean error, and its root-mean-square error in a change, were: Young's modulus 15% high and 31% (9 cases, and 4 with no value); index 31% high and 76% (10 cases, and 7 with no value); dielectric constant κ 4% low and 23% (13 cases, and 1 with no value). Over amorphous materials of all sorts, they were 1% high and 2% for 50 bond lengths, and 1% high and 13% for 53 coordination numbers. The index did no better than predicting no change. No formation energy or thermal conductivity was compared.", "properties": {"Young's modulus": {"bar": "missed, with an error in a change of 31%, against a bar of 22% and 143% for predicting no change", "least_change_taken_as_resolved": "37%"}, "dielectric constant κ": {"bar": "missed, with an error in a change of 23%, against a bar of 15% and 40% for predicting no change", "least_change_taken_as_resolved": "27%"}, "mean bond length": {"bar": "missed, with an error in a change of 2.7% among films, against a bar of 2% and 22% for predicting no change", "least_change_taken_as_resolved": "4%"}, "mean coordination number": {"bar": "missed, with an error in a change of 13% (15% among films), against a bar of 10% and 69% for predicting no change", "least_change_taken_as_resolved": "17%"}}, "failed": {"refractive index": "an error in a change of 76%, against a bar of 3.5% and 18% for predicting no change"}}, "atoms_in_the_cell": {"H": 42, "Si": 86}, "density_g_per_cm3": 1.923, "youngs_modulus_gpa": 64.685, "mean_coordination": 4.023, "mean_bond_length_angstrom": 2.354, "formation_energy_ev_per_atom": 0.199, "pressure_gpa": 0.632, "bulk_modulus_gpa": 41.541, "shear_modulus_gpa": 26.073, "hse06_gap_between_levels_at_gamma_ev": 0.429, "failures": ["It gave no response to a field. Its gap in r²SCAN is under 0.25 eV, which is too narrow for a finite field."], "structure_from_the_learned_potential": {"cubic_cell_side_angstrom": 12.851, "positions_angstrom": {"H": [[9.882, 4.682, 8.008], [6.909, 7.366, 6.493], [9.955, 2.746, 10.075], [6.335, 2.009, 1.439], [9.413, 8.937, 12.02], [8.357, 9.221, 8.722], [12.007, 4.277, 6.679], [5.928, 6.339, 11.665], [9.923, 8.145, 6.227], [8.153, 1.008, 6.563], [7.082, 9.231, 11.671], [5.486, 4.707, 0.575], [6.438, 8.297, 0.92], [8.975, 1.554, 8.268], [0.775, 9.487, 7.953], [4.075, 6.329, 2.787], [9.923, 5.68, 10.523], [10.005, 7.531, 9.037], [0.02, 10.766, 9.165], [8.875, 3.016, 3.025], [5.931, 8.418, 9.143], [8.056, 7.576, 10.447], [7.06, 10.375, 1.644], [10.46, 0.388, 9.614], [9.159, 10.059, 6.368], [1.604, 7.454, 0.582], [0.132, 9.765, 12.625], [1.208, 7.041, 4.034], [2.956, 5.082, 1.865], [9.005, 4.104, 5.873], [5.428, 3.015, 11.159], [11.739, 8.482, 10.889], [4.346, 7.768, 1.106], [8.805, 11.301, 9.081], [12.439, 7.829, 1.442], [2.842, 1.758, 8.725], [10.497, 1.039, 11.638], [8.12, 3.082, 11.956], [7.735, 3.21, 8.021], [8.943, 11.26, 1.034], [1.121, 8.798, 10.062], [7.229, 12.563, 0.944]], "Si": [[6.258, 3.143, 8.173], [3.51, 2.315, 3.153], [12.695, 3.296, 11.823], [0.159, 7.785, 10.561], [11.391, 10.391, 2.792], [0.937, 11.937, 9.206], [4.121, 10.477, 7.312], [9.508, 7.817, 0.146], [8.282, 12.271, 4.069], [6.984, 2.914, 4.548], [0.996, 12.721, 6.933], [3.286, 11.532, 9.25], [0.996, 10.953, 0.031], [4.685, 8.167, 5.185], [1.317, 2.084, 6.403], [6.471, 12.434, 12.53], [6.829, 8.886, 4.454], [7.932, 10.538, 5.668], [4.857, 6.095, 10.657], [4.154, 12.654, 0.267], [5.161, 12.836, 5.919], [3.638, 0.965, 9.717], [8.612, 4.054, 0.125], [10.621, 6.901, 5.814], [6.466, 10.497, 11.195], [11.781, 1.196, 12.366], [2.215, 3.794, 1.898], [3.017, 9.082, 3.747], [7.396, 0.668, 10.639], [7.403, 6.456, 7.569], [2.933, 11.918, 5.92], [12.849, 2.312, 4.509], [12.762, 6.726, 6.715], [5.996, 10.146, 2.658], [5.432, 2.289, 6.195], [6.339, 11.281, 7.219], [12.52, 0.46, 3.269], [0.611, 11.458, 2.279], [9.991, 5.745, 12.011], [5.664, 2.028, 10.06], [4.061, 9.105, 1.692], [7.497, 7.306, 1.219], [1.004, 9.599, 4.871], [5.604, 5.303, 8.554], [0.361, 4.238, 3.331], [3.539, 5.66, 7.579], [11.578, 10.057, 5.085], [12.742, 3.824, 9.498], [1.972, 4.937, 9.156], [10.366, 6.759, 3.471], [6.795, 5.07, 1.201], [6.779, 5.069, 3.579], [12.027, 12.351, 5.449], [8.706, 1.426, 5.242], [3.315, 2.789, 5.447], [8.031, 7.064, 3.49], [1.062, 5.813, 4.871], [4.724, 6.078, 4.098], [11.272, 4.867, 2.281], [12.235, 2.97, 7.367], [9.675, 11.871, 2.177], [3.792, 0.118, 2.542], [11.085, 8.288, 1.858], [3.161, 5.051, 5.418], [12.785, 6.094, 8.965], [2.762, 5.216, 11.327], [8.546, 7.802, 9.073], [1.321, 8.59, 6.913], [3.256, 10.489, 0.015], [2.678, 1.095, 11.822], [10.877, 0.983, 1.692], [9.409, 1.427, 9.673], [5.815, 1.876, 2.83], [2.513, 11.338, 3.703], [0.67, 12.755, 11.446], [12.056, 5.253, 0.067], [1.083, 6.6, 12.33], [7.36, 11.588, 9.319], [5.892, 12.372, 3.671], [9.243, 5.25, 6.788], [4.203, 10.092, 10.818], [2.101, 3.253, 12.461], [4.519, 8.159, 9.592], [3.578, 8.077, 7.376], [9.83, 3.075, 1.876], [10.988, 1.616, 5.825]]}}, "structure_relaxed_by_dft": {"cubic_cell_side_angstrom": 12.851, "positions_angstrom": {"H": [[9.888, 4.665, 8.1], [6.918, 7.274, 6.437], [9.976, 2.729, 10.072], [6.373, 2.185, 1.41], [9.41, 8.952, 12.045], [8.411, 9.234, 8.599], [11.934, 4.309, 6.676], [5.939, 6.376, 11.666], [9.792, 8.046, 6.263], [8.123, 0.941, 6.581], [7.062, 9.225, 11.662], [5.488, 4.678, 0.579], [6.403, 8.264, 0.905], [8.946, 1.504, 8.279], [0.787, 9.528, 7.951], [4.116, 6.37, 2.806], [9.878, 5.715, 10.529], [10.046, 7.516, 8.959], [0.039, 10.744, 9.221], [8.869, 2.975, 3.023], [5.981, 8.461, 9.11], [8.099, 7.632, 10.391], [7.028, 10.312, 1.634], [10.48, 0.353, 9.637], [9.164, 10.109, 6.343], [1.611, 7.449, 0.641], [0.117, 9.77, 12.576], [1.276, 7.063, 4.05], [2.912, 5.147, 1.871], [9.034, 4.005, 5.953], [5.437, 3.05, 11.202], [11.847, 8.581, 10.84], [4.309, 7.735, 1.007], [8.786, 11.307, 9.077], [12.415, 7.795, 1.421], [2.89, 1.801, 8.712], [10.465, 1.075, 11.69], [8.121, 3.089, 11.925], [7.725, 3.172, 8.002], [8.976, 11.224, 1.016], [1.283, 8.788, 10.067], [7.242, 12.562, 0.961]], "Si": [[6.247, 3.12, 8.18], [3.546, 2.366, 3.149], [12.707, 3.313, 11.857], [0.248, 7.826, 10.55], [11.413, 10.384, 2.838], [0.928, 11.938, 9.201], [4.12, 10.546, 7.308], [9.492, 7.826, 0.17], [8.256, 12.273, 4.025], [6.967, 2.881, 4.573], [0.937, 12.719, 6.917], [3.286, 11.583, 9.256], [0.985, 10.953, 0.003], [4.666, 8.147, 5.201], [1.29, 2.088, 6.421], [6.495, 12.429, 12.536], [6.801, 8.878, 4.45], [7.92, 10.541, 5.645], [4.865, 6.13, 10.652], [4.164, 12.657, 0.26], [5.141, 12.793, 5.878], [3.656, 1.002, 9.727], [8.616, 4.041, 0.116], [10.6, 6.865, 5.847], [6.454, 10.499, 11.188], [11.779, 1.219, 12.377], [2.212, 3.831, 1.923], [2.994, 9.044, 3.727], [7.411, 0.683, 10.656], [7.414, 6.419, 7.56], [2.861, 11.912, 5.895], [12.842, 2.311, 4.508], [12.768, 6.75, 6.734], [5.947, 10.121, 2.648], [5.396, 2.253, 6.214], [6.349, 11.298, 7.21], [12.564, 0.455, 3.262], [0.622, 11.461, 2.253], [9.981, 5.757, 12.016], [5.678, 2.055, 10.104], [4.044, 9.049, 1.672], [7.473, 7.295, 1.221], [1.001, 9.664, 4.852], [5.606, 5.293, 8.562], [0.344, 4.255, 3.363], [3.527, 5.637, 7.604], [11.527, 10.008, 5.133], [12.749, 3.839, 9.515], [1.99, 4.889, 9.185], [10.347, 6.756, 3.491], [6.79, 5.053, 1.214], [6.783, 5.035, 3.6], [11.999, 12.314, 5.407], [8.688, 1.387, 5.265], [3.284, 2.768, 5.459], [8.009, 7.058, 3.496], [1.066, 5.836, 4.888], [4.732, 6.05, 4.123], [11.252, 4.864, 2.283], [12.21, 3.006, 7.368], [9.694, 11.853, 2.165], [3.798, 0.151, 2.549], [11.081, 8.287, 1.882], [3.153, 5.034, 5.435], [12.833, 6.115, 8.985], [2.772, 5.238, 11.352], [8.587, 7.823, 9.004], [1.32, 8.634, 6.892], [3.25, 10.485, 0.024], [2.674, 1.102, 11.829], [10.898, 0.974, 1.708], [9.427, 1.402, 9.677], [5.834, 1.924, 2.783], [2.493, 11.302, 3.688], [0.664, 12.775, 11.437], [12.05, 5.274, 0.074], [1.096, 6.622, 12.359], [7.341, 11.606, 9.317], [5.87, 12.363, 3.604], [9.265, 5.177, 6.84], [4.185, 10.107, 10.808], [2.123, 3.264, 12.483], [4.562, 8.195, 9.542], [3.571, 8.06, 7.358], [9.823, 3.053, 1.873], [10.981, 1.597, 5.821]]}}, "run_times": ["melt and quenches on learned NEPs in LAMMPS, and an anneal on PET-MAD-S 1.6, 6 runs (128 to 132 atoms): 3,082 to 5,612 s each on 4 vCPUs (AMD EPYC, Intel Xeon).", "r²SCAN+rVV10 relaxation in VASP, 6 runs (128 to 132 atoms): 318 to 995 s each on 16 vCPUs (AMD EPYC, Intel Xeon).", "r²SCAN response to a field in VASP, with no result, 2 runs: 39 to 63 s each on 16 vCPUs (Intel Xeon).", "r²SCAN+rVV10 elastic constants in VASP, 6 runs (128 to 132 atoms): 532 to 954 s each on 16 vCPUs (AMD EPYC, Intel Xeon).", "HSE06 levels in VASP, 4 runs (128 to 132 atoms): 64 to 114 s each on 16 vCPUs (AMD EPYC, Intel Xeon).", "r²SCAN optical spectrum in VASP, 4 runs (128 to 132 atoms): 287 to 636 s each on 16 vCPUs (AMD EPYC).", "r²SCAN response to a field in VASP, 2 runs (128 to 132 atoms): 1,440 to 1,576 s each on 16 vCPUs (AMD EPYC).", "r²SCAN+rVV10 force constants in VASP, 2 runs (128 to 132 atoms): 620 to 647 s each on 16 vCPUs (AMD EPYC)."]}